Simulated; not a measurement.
{"fragment": "CH2", "formula": "CH2", "face": "C54-TiSi₂(111)", "about": "Part of a network of reactions for the thermal atomic layer deposition of TiSi2 on itself. The slab was cut from the crystal at rev-vdW-DF2's lattice (a = 4.805, b = 8.267, c = 8.541 Å), and is 6.9 Å thick, with its lowest 42% of atoms held and Si outermost. In rev-vdW-DF2 it had the lowest surface energy of 26 endings of 9 low-index faces that aren't polar, each in its smallest cell, at chemical potentials midway between those of the film's equilibria with its two neighbouring solids. In rev-vdW-DF2's tests of this slab with Cl, CO and an adatom, a finer k-mesh than the energies' moved an energy of adsorption by up to 0.01 eV (1.1%), a wider cell (where the site was the same) by 0.006 eV (0.5%), and more held layers by 0.04 eV (3.5%), where the percentages are of those energies' mean size. The film is taken to be this form of the crystal, though it may grow in another, or be amorphous.", "method": "Plane-wave PAW DFT. rev-vdW-DF2 made the structures and vibrations, from starts that learned potentials proposed, and r²SCAN+rVV10, optB88-vdW and RPBE are single points on those structures. optB88-vdW is close kin to rev-vdW-DF2, so their agreement shows little, and RPBE has no dispersion, so it binds large fragments too weakly. A star marks what is adsorbed. Each fragment is alone in its cell on a clean face, where a film that grows is crowded and rough. Energies are electronic, with no zero-point energy unless they say so. The slab is Ti24Si48, with its lowest 30 atoms held, in a cell of 1.36 nm² by 22.5 Å, with a dipole correction. Its k-mesh is 2×2 shifted for structures and 3×3 for energies, which are extrapolated from a Gaussian smearing of 0.2 eV. Each energy had a search for lower electronic states. rev-vdW-DF2's also tested for a magnet, and the other methods have spin only where it found one. Free molecules and solids were relaxed in rev-vdW-DF2 too, in cells and meshes of their own, and each method has one cutoff for them and the slab. Atoms count as bonded within 1.22 times the sum of their covalent radii plus 0.1 Å, and hollows of different stacking aren't told apart. Wavenumbers are with the slab held still, so by the reduced mass the stretch of a bond to one of its atoms is too low, by up to about half where that atom is much the lighter.", "search": "The learned potential PET-MAD relaxed 32 starts, which were made by docking it at random sites. It then tried 16 changes to the lowest. Another learned potential relaxed 96 more starts. DFT relaxed 3 of the proposed structures.", "known_errors": ["Against 9 binding energies of H, O and small molecules on Ru, Rh and Ir, derived from measurements, the mean absolute error was 0.33 eV (29% of the mean size) in rev-vdW-DF2, 0.49 (43%) in r²SCAN+rVV10, 0.33 (29%) in optB88-vdW and 0.29 (25%) in RPBE. In rev-vdW-DF2, all of them were too strong. RPBE's error is mostly that of NH₃ and two alkanes, which it binds too weakly or not at all. In rev-vdW-DF2, 7 differences between them of over 0.2 eV (0.61 on average) were 25% off, and 100% had the right sign. So rev-vdW-DF2 missed our pass mark (0.2 eV and 25%, with differences under 50% off and 85% right in sign). Trends between faces are barely tested. No measured case had a halogen, a precursor or a large ligand, or was on Mo or a compound.", "A random 75 early fragments were searched again, about three times as hard and from another seed. In rev-vdW-DF2 that found a state over 0.1 eV lower (3% of a mean formation energy) in 6 of them, by at most 0.8 eV. The larger ones among them had had about 50 to 65 starts on PET-MAD, where later ones have 112."], "formation_energy_eV": {"reaction": "CH4(g) → CH2* + H2(g)", "rev-vdW-DF2": 0.87, "r²SCAN+rVV10": 0.96, "optB88-vdW": 0.89, "RPBE": 1.33, "range": "0.46 eV, 45% of their mean size (0.09 eV without RPBE)", "signs": "agree"}, "in_rev-vdW-DF2": {"bonded": "C to 2 Si and 1 Ti; H to 1 Ti", "bonds_to_the_slab_Å": {"C1–Si(s)": [1.88, 1.97], "C1–Ti(s)": [2.39], "H3–Ti(s)": [2.1]}, "own_bonds_Å": {"C1–H2": 1.1, "C1–H3": 1.13}, "bader_charge_e": -1.33, "bader_charges_e": {"C1": -1.41, "H2": 0.08, "H3": -0.0}, "work_function_eV": {"clean": 4.68, "with_it": 4.47}, "d_band_centre_of_the_bonded_atoms_when_clean_eV": 1.13, "largest_move_of_a_slab_atom_Å": 0.41, "wavenumbers_cm-1": "261 426 577 607 676 817 1401 2620 3016", "poses_and_their_eV_above_it_on_the_structures_mesh": [["C to 2 Si and 1 Ti; H to 1 Ti", 0.0], ["C to 1 Si and 1 Ti", 0.1], ["C to 2 Si and 1 Ti", 0.14]], "structure_Å": "C1 0.00 0.00 0.86; H2 -0.27 0.50 1.80; H3 -0.12 -1.10 1.08; Ti(s) 0.03 -1.55 -0.96; Si(s) -1.08 0.74 -0.61; Si(s) 1.63 0.54 0.09"}, "run_times": ["a search for a fragment's poses with the learned potential PET-MAD (75 atoms): 126 s on 16 vCPUs (AMD EPYC).", "relaxations with a learned potential, and not DFT (75 atoms): 11 s on one shared H100.", "rev-vdW-DF2 relaxation of a slab, 4 runs (72 to 75 atoms): 25 to 94 s each on 16 vCPUs (AMD EPYC).", "rev-vdW-DF2 single point on a slab, with a search for lower electronic states, 4 runs (72 to 75 atoms): 15 to 274 s each on 16 vCPUs (AMD EPYC).", "r²SCAN+rVV10 single point on a slab, with a search for lower electronic states, 2 runs (72 to 75 atoms): 68 to 171 s each on 16 vCPUs (AMD EPYC).", "optB88-vdW single point on a slab, with a search for lower electronic states, 2 runs (72 to 75 atoms): 23 to 30 s each on 16 vCPUs (AMD EPYC).", "RPBE single point on a slab, with a search for lower electronic states, 2 runs (72 to 75 atoms): 31 to 40 s each on 16 vCPUs (AMD EPYC, Intel Xeon).", "rev-vdW-DF2 force constants of an adsorbate by finite differences in the DFT code (75 atoms): 304 s on 16 vCPUs (AMD EPYC)."]}